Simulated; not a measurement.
{"material": "amorphous Si₈₃N₁₇ at 2.247 g/cm³", "family": "covalent amorphous films", "design": {"base": "Si", "second": "N", "second_percent": 17, "third": null, "third_percent": 0, "fourth": null, "fourth_percent": 0, "packing": 91}, "nominal_atomic_percent": {"N": 17.0, "Si": 83.0}, "method": "One cell of this glass, which learned potentials quenched from the melt and DFT then relaxed. One cell's values scatter about the glass's. Springs hindered gas molecules from forming while it was hot, and where there is Si they also hinder any O from bonding to C or H. The density is an input. So fast a quench leaves far more dangling bonds than a real film has, and the composition may really crystallise or unmix. VASP then calculated the cells in r²SCAN+rVV10 at one k-point, without spin. A cell counts as relaxed if no force is over 0.15 eV/Å. A learned potential proposes how the ions follow a strain or a field, and directions in which it slides are pinned. That can leave one cell's modulus a fifth too high. The moduli are Voigt's averages, an upper bound. Neighbours are counted within 0.4 Å of the sum of their covalent radii but not across four-membered rings, and their means are over the atoms other than hydrogen. The mean bond length averages each kind of bond's median, and leaves out bonds to hydrogen. The formation energy is from the elements' crystals and molecules, whose runs had their own cutoff and k-meshes, with no correction. The electrons' responses are plain r²SCAN's. The spectrum is of independent electrons on a finer mesh, with the empty bands raised by HSE06's shift. The index is at 633 nm, from ε∞ in a finite field, with that spectrum's dispersion. A defect's absorption can pull a cell's index below √ε∞.", "check_against_measurements": {"summary": "Against measurements on deposited films, at their measured densities, this method's mean error, and its root-mean-square error in a change, were: Young's modulus 15% high and 31% (9 cases, and 4 with no value); index 31% high and 76% (10 cases, and 7 with no value); dielectric constant κ 4% low and 23% (13 cases, and 1 with no value). Over amorphous materials of all sorts, they were 1% high and 2% for 50 bond lengths, and 1% high and 13% for 53 coordination numbers. The index did no better than predicting no change. No formation energy or thermal conductivity was compared.", "properties": {"Young's modulus": {"bar": "missed, with an error in a change of 31%, against a bar of 22% and 143% for predicting no change", "least_change_taken_as_resolved": "37%"}, "dielectric constant κ": {"bar": "missed, with an error in a change of 23%, against a bar of 15% and 40% for predicting no change", "least_change_taken_as_resolved": "27%"}, "mean bond length": {"bar": "missed, with an error in a change of 2.7% among films, against a bar of 2% and 22% for predicting no change", "least_change_taken_as_resolved": "4%"}, "mean coordination number": {"bar": "missed, with an error in a change of 13% (15% among films), against a bar of 10% and 69% for predicting no change", "least_change_taken_as_resolved": "17%"}}, "failed": {"refractive index": "an error in a change of 76%, against a bar of 3.5% and 18% for predicting no change"}}, "doubts": ["Its gap in r²SCAN is under 0.25 eV on the spectrum's finer mesh, and defect levels often inflate such a cell's ε∞, which here is 13.8."], "atoms_in_the_cell": {"N": 16, "Si": 81}, "density_g_per_cm3": 2.247, "youngs_modulus_gpa": 125.157, "mean_coordination": 3.773, "mean_bond_length_angstrom": 2.239, "formation_energy_ev_per_atom": -0.023, "pressure_gpa": -5.617, "bulk_modulus_gpa": 67.863, "shear_modulus_gpa": 52.471, "electronic_dielectric_constant": 13.751, "hse06_gap_between_levels_at_gamma_ev": 0.461, "failures": [], "structure_from_the_learned_potential": {"cubic_cell_side_angstrom": 12.269, "positions_angstrom": {"N": [[4.659, 9.246, 11.117], [7.386, 1.407, 10.723], [4.643, 9.674, 8.122], [1.185, 6.622, 4.424], [3.479, 11.464, 9.745], [11.464, 5.937, 2.659], [3.547, 12.189, 6.976], [1.829, 9.686, 11.101], [3.577, 11.712, 3.985], [0.679, 3.79, 4.081], [0.421, 8.811, 5.864], [6.825, 10.648, 9.981], [1.19, 6.286, 7.263], [1.156, 11.656, 5.67], [1.701, 10.221, 8.131], [3.213, 5.343, 9.033]], "Si": [[10.702, 7.577, 2.83], [0.518, 2.909, 0.966], [6.506, 4.609, 10.609], [5.919, 4.564, 3.849], [2.843, 5.412, 1.879], [5.299, 3.457, 0.01], [8.273, 7.35, 2.903], [8.911, 11.632, 3.223], [3.383, 10.467, 11.162], [0.178, 6.353, 8.71], [11.403, 9.49, 1.393], [9.283, 8.525, 6.585], [5.62, 9.348, 9.622], [11.738, 5.128, 1.084], [1.469, 7.401, 5.952], [8.161, 11.672, 6.006], [5.182, 8.778, 0.495], [0.141, 2.694, 5.397], [5.727, 0.138, 1.341], [7.178, 0.652, 4.281], [1.399, 2.728, 7.533], [7.433, 6.125, 4.8], [1.894, 3.356, 2.859], [6.907, 1.804, 0.124], [8.675, 2.687, 1.371], [3.392, 2.302, 4.433], [4.988, 5.193, 8.892], [11.909, 0.005, 10.413], [0.827, 10.17, 9.749], [9.222, 7.95, 10.19], [6.758, 10.297, 1.382], [0.31, 11.486, 2.419], [8.492, 10.215, 10.418], [10.828, 4.415, 5.967], [2.652, 7.069, 3.491], [8.669, 6.896, 8.173], [3.553, 12.153, 0.565], [6.287, 7.214, 8.451], [10.414, 5.176, 8.237], [4.131, 4.395, 5.56], [8.578, 4.092, 5.472], [8.089, 6.155, 11.592], [4.315, 0.742, 9.805], [1.403, 6.319, 0.097], [6.654, 6.882, 1.06], [11.894, 0.656, 0.628], [2.687, 11.148, 2.544], [1.848, 5.351, 10.218], [11.485, 8.472, 9.421], [6.64, 0.154, 9.68], [5.226, 3.329, 7.346], [3.345, 10.85, 8.134], [0.03, 2.201, 9.543], [8.169, 0.609, 7.942], [7.657, 9.577, 3.386], [7.927, 2.87, 9.79], [0.617, 10.326, 6.753], [4.906, 0.621, 3.559], [12.238, 5.392, 4.153], [12.196, 0.222, 4.677], [7.561, 2.851, 7.391], [10.223, 3.533, 9.989], [3.567, 1.564, 7.767], [9.644, 0.497, 1.248], [3.83, 7.257, 5.545], [7.659, 2.889, 3.643], [2.376, 4.981, 7.485], [5.346, 8.621, 6.838], [10.713, 10.082, 7.77], [9.74, 4.485, 12.22], [3.529, 1.995, 11.628], [1.261, 8.751, 0.237], [9.884, 11.717, 9.235], [1.522, 3.139, 11.097], [10.318, 11.149, 5.03], [9.034, 10.587, 0.451], [11.077, 8.764, 5.018], [2.754, 0.069, 5.423], [5.162, 5.091, 1.683], [7.29, 9.516, 5.719], [3.028, 8.913, 1.869]]}}, "structure_relaxed_by_dft": {"cubic_cell_side_angstrom": 12.269, "positions_angstrom": {"N": [[4.649, 9.252, 11.137], [7.38, 1.397, 10.749], [4.64, 9.707, 8.164], [1.218, 6.605, 4.44], [3.453, 11.473, 9.783], [11.514, 5.945, 2.657], [3.523, 12.19, 7.002], [1.829, 9.682, 11.124], [3.597, 11.675, 3.991], [0.693, 3.774, 4.043], [0.396, 8.82, 5.848], [6.813, 10.64, 10.012], [1.208, 6.332, 7.275], [1.149, 11.64, 5.674], [1.672, 10.238, 8.159], [3.224, 5.328, 8.993]], "Si": [[10.703, 7.561, 2.815], [0.526, 2.903, 0.929], [6.52, 4.594, 10.589], [5.903, 4.59, 3.868], [2.866, 5.398, 1.861], [5.296, 3.463, 0.009], [8.274, 7.324, 2.904], [8.909, 11.658, 3.224], [3.373, 10.484, 11.202], [0.166, 6.374, 8.718], [11.39, 9.508, 1.398], [9.28, 8.53, 6.572], [5.609, 9.353, 9.653], [11.762, 5.131, 1.078], [1.443, 7.434, 5.951], [8.122, 11.627, 6.035], [5.188, 8.765, 0.506], [0.155, 2.689, 5.36], [5.721, 0.147, 1.354], [7.197, 0.658, 4.327], [1.43, 2.739, 7.48], [7.394, 6.163, 4.85], [1.908, 3.34, 2.814], [6.895, 1.815, 0.153], [8.672, 2.689, 1.379], [3.365, 2.225, 4.382], [5.004, 5.171, 8.872], [11.9, 0.012, 10.383], [0.813, 10.173, 9.782], [9.186, 7.922, 10.173], [6.73, 10.308, 1.388], [0.305, 11.499, 2.401], [8.488, 10.196, 10.425], [10.846, 4.423, 5.974], [2.66, 7.057, 3.475], [8.661, 6.881, 8.128], [3.54, 12.179, 0.581], [6.265, 7.219, 8.428], [10.414, 5.177, 8.242], [4.168, 4.185, 5.506], [8.584, 4.113, 5.504], [8.107, 6.141, 11.579], [4.312, 0.737, 9.827], [1.424, 6.322, 0.089], [6.678, 6.867, 1.061], [11.909, 0.655, 0.585], [2.693, 11.137, 2.546], [1.865, 5.354, 10.203], [11.464, 8.468, 9.432], [6.623, 0.147, 9.715], [5.271, 3.271, 7.344], [3.322, 10.862, 8.176], [0.041, 2.217, 9.513], [8.142, 0.565, 7.952], [7.687, 9.578, 3.356], [7.942, 2.857, 9.803], [0.59, 10.329, 6.767], [4.944, 0.58, 3.593], [12.263, 5.38, 4.155], [12.186, 0.208, 4.681], [7.608, 2.813, 7.411], [10.234, 3.522, 9.994], [3.585, 1.563, 7.789], [9.66, 0.496, 1.256], [3.785, 7.545, 5.519], [7.655, 2.909, 3.678], [2.391, 5.016, 7.431], [5.344, 8.714, 6.851], [10.69, 10.082, 7.757], [9.762, 4.482, 12.23], [3.514, 2.015, 11.629], [1.257, 8.744, 0.254], [9.872, 11.709, 9.226], [1.526, 3.156, 11.065], [10.285, 11.155, 5.019], [9.002, 10.614, 0.427], [11.049, 8.781, 4.992], [2.76, 0.042, 5.428], [5.189, 5.095, 1.685], [7.288, 9.479, 5.669], [3.048, 8.914, 1.871]]}}, "run_times": ["melt and quenches on learned NEPs in LAMMPS, and an anneal on PET-MAD-S 1.6, 6 runs (97 to 104 atoms): 2,215 to 2,576 s each on 4 vCPUs (Intel Xeon).", "r²SCAN+rVV10 relaxation in VASP, 6 runs (97 to 104 atoms): 298 to 719 s each on 16 vCPUs (AMD EPYC, Intel Xeon).", "r²SCAN response to a field in VASP, with no result, 3 runs: 81 to 131 s each on 16 vCPUs (AMD EPYC).", "r²SCAN+rVV10 elastic constants in VASP, 6 runs (97 to 104 atoms): 711 to 1,669 s each on 16 vCPUs (AMD EPYC, Intel Xeon).", "HSE06 levels in VASP, 4 runs (97 to 104 atoms): 104 to 162 s each on 16 vCPUs (AMD EPYC).", "r²SCAN optical spectrum in VASP, 4 runs (97 to 104 atoms): 440 to 1,133 s each on 16 vCPUs (AMD EPYC).", "r²SCAN response to a field in VASP (97 atoms): 3,668 s on 16 vCPUs (AMD EPYC).", "r²SCAN response to a field in VASP (again, by damped steps, as the Born charges had missed their sum rule) (97 atoms): 12,339 s on 16 vCPUs (AMD EPYC).", "r²SCAN+rVV10 force constants in VASP (97 atoms): 664 s on 16 vCPUs (AMD EPYC)."]}